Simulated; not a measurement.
{"formula": "BaGaSn", "space_group": "P3m1", "property": "plasma frequency and Fermi velocity", "method": {"name": "r²SCAN", "program": "The DFT code and BoltzTraP2 26.3.1", "known_error": "In our tests on 28 metals, its plasma frequencies missed the measured ones by 13% in the median and were mostly too high, most of all in the magnets Fe and FeSn, at 1.7 and 2.6 times the measured."}, "notes": ["BoltzTraP2 interpolated the bands from 238 irreducible k-points. The sums over the Fermi surface are at 300 K, without spin–orbit coupling. The plasma frequency is Drude's, unscreened. All electrons are taken to have one mean free path λ, which isn't calculated. Correlations that make electrons heavier are left out."], "caution": "The crystal's structure or ground state is in some doubt; see the notes after the results.", "structure": {"cell": {"a": 4.591, "c": 5.258}, "sites": [["Ba", "1a", 0, 0, 0], ["Ga", "1b", "1/3", "2/3", 0.4231], ["Sn", "1c", "2/3", "1/3", 0.5335]], "relaxed_in": "r²SCAN", "starting_structure": "a calculated one from the Alexandria database"}, "values": {"plasma_frequency_eV": 3.27, "rms_fermi_velocity_1e5_m_per_s": 5.42, "resistivity_times_mean_free_path_1e-16_ohm_m2": 25.8, "lowest_plasma_frequency_eV": 3.01, "highest_plasma_frequency_eV": 3.39, "resistivity_times_mean_free_path_along_best_axis_1e-16_ohm_m2": 24.4, "resistivity_times_mean_free_path_along_worst_axis_1e-16_ohm_m2": 29.3}, "ground_state": {"method": "r²SCAN", "program": "dft", "energy_above_hull_meV_per_atom": 9, "magnetic_order": "none"}, "notes_on_the_results": {"notes": ["The plasma frequency is 3.39 eV in the ab plane and 3.01 along c, with a root mean square of 3.27. On their own k-mesh, these sums have 0.44 states per eV and atom at the Fermi level.", "The resistivity times λ is 24.4 × 10⁻¹⁶ Ω m² in the ab plane and 29.3 along c, with a harmonic mean of 25.8.", "The remaining notes are on the crystal's structure and ground state.", "The crystal lies 9 meV per atom above another structure of this formula, one built by analogy with a form of BaGaGe, in space group P6_3/mmc."]}, "run_times": {"this_property": ["r²SCAN single point with band energies, 3 runs (3 atoms, 486 k-points): from 26 s (bands at 102 k-points) to 32 s (bands at 320 k-points) on 4 vCPUs (Intel Xeon), summing to 84 s.", "BoltzTraP2, band interpolation and Boltzmann transport, 2 runs (3 atoms, 4 bands): 7 s (102 irreducible k-points) and 8 s (238 irreducible k-points) on 4 vCPUs (AMD EPYC).", "Together these used 6.6 vCPU-minutes."]}}